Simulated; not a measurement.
{"formula": "Cs2SnBr6", "space_group": "Fm-3m", "property": "relaxed structure and ground state", "method": {"name": "PBE0", "program": "dft", "in_general": "The crystal is relaxed with density functional theory in a plane-wave PAW code, using PBE0, a hybrid functional with a quarter of exact exchange, with spin. DFT starts from a learned potential's guess (PET-MAD or PET-OMat) where that lies near the starting structure, and from the starting structure too where the guess goes far. A few collinear magnetic orders are tried wherever a moment survives, and the relaxation keeps the starting symmetry unless such an order lowers it. All this is at 0 K, for perfectly ordered crystals, without zero-point energy, spin–orbit coupling, a Hubbard U or long-range dispersion forces. Here r²SCAN relaxes each crystal first and searches its magnetic orders. PBE0 then relaxes it again on a coarser k-mesh, and its energy is corrected to the usual mesh by the change that r²SCAN shows between the two. In HSE06, where we tested it, that leaves an error of about 2 meV per atom in an insulator, and up to 20 in a metal. Where both functionals give a crystal no moments and a gap of over 0.15 eV, and r²SCAN shows that the coarser mesh displaces its structure, that is corrected in the same way.", "caveats": ["PBE0 is meant for wide gaps. In our tests, those that it put under 5 eV were 0.5 eV too wide on average, though ZnO's and AgCl's were a little too narrow."]}, "values": {"volume_Å3_per_atom": 38.41, "density_g_per_cm3": 4.15, "formation_energy_eV_per_atom": -1.385, "band_gap_eV": 3.43, "least_direct_gap_eV": 3.43, "magnetic_order": "none"}, "structure": {"cell": {"a": 11.141}, "sites": [["Cs", "8c", 0.25, 0.25, 0.25], ["Sn", "4a", 0, 0, 0], ["Br", "24e", 0.235, 0, 0]], "relaxed_in": "PBE0", "starting_structure": "a calculated one from the Materials Project", "before_relaxation": {"space_group": "Fm-3m", "cell": {"a": 10.986}, "sites": [["Cs", "8c", 0.25, 0.25, 0.25], ["Sn", "4a", 0, 0, 0], ["Br", "24e", 0.2394, 0, 0]]}}, "notes_on_the_results": {"notes": ["Relaxed Cs₂SnBr₆: space group Fm-3m, 9 atoms in the primitive cell, 38.41 Å³ per atom, 4.15 g/cm³", "Neighbours: Cs has 12 Br at 3.94 Å [CsBr₁₂ cuboctahedron]. Sn has 6 Br at 2.62 Å [SnBr₆ octahedron]. Br has 1 Sn at 2.62 Å and 4 Cs at 3.94 Å.", "Formation energy: −1.385 eV per atom, from bcc Cs (space group Im-3m), grey Sn (space group Fd-3m) and solid Br₂ (space group Cmce).", "Magnetism: no moments.", "r²SCAN had relaxed the crystal to 36.84 Å³ per atom.", "Band gap (PBE0): 3.43 eV, direct, at Γ. On this structure r²SCAN's gap is 2.03 eV, and direct. PBE0 is meant for wide gaps. In our tests, those that it put under 5 eV were 0.5 eV too wide on average, though ZnO's and AgCl's were a little too narrow."]}, "run_times": {"this_calculation": ["r²SCAN single point, 3 runs (9 atoms): from 4 s (16 k-points) to 6 s (5×5×5 k-mesh) on 4 vCPUs, summing to 16 s.", "r²SCAN relaxation (9 atoms, 3×3×3 k-mesh, 5 steps): 7 s on 4 vCPUs (Intel Xeon 6975P-C).", "r²SCAN relaxation (9 atoms, 5×5×5 k-mesh, 2 steps): 3 s on one H100 GPU.", "PBE0 relaxation (9 atoms, 16 k-points, 5 steps): 16 s on 16 vCPUs (AMD EPYC).", "r²SCAN single point with band energies, 2 runs (9 atoms, 3×3×3 k-mesh): 6 s (bands at 2 k-points) and 7 s (bands at 20 k-points) on 4 vCPUs.", "PBE0 single point (9 atoms, 3×3×3 k-mesh): 12 s on 16 vCPUs (AMD EPYC).", "Together these used 9.9 vCPU-minutes and 3 s of an H100."]}}